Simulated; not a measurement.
{"material": "amorphous Y₅₅Al₃₈Hf₇ oxide", "family": "amorphous high-κ oxides", "design": {"base": "Y", "second": "Al", "second_percent": 38, "third": "Hf", "third_percent": 7, "fourth": null, "fourth_percent": 0, "nitrogen": 0}, "nominal_atomic_percent": {"Al": 14.99, "Hf": 2.76, "O": 60.55, "Y": 21.7}, "method": "One cell of this glass, which learned potentials quenched from the melt and DFT then relaxed. One cell's values scatter about the glass's. Springs kept the hot anions from pairing. So fast a quench leaves more disorder than a real glass has, and the composition may really crystallise or unmix. VASP then calculated the cells in r²SCAN+rVV10 at one k-point, without spin. A cell counts as relaxed if no force is over 0.15 eV/Å. A learned potential proposes how the ions follow a strain or a field, and directions in which it slides are pinned. That can leave one cell's modulus a fifth too high. The moduli are Voigt's averages, an upper bound. Neighbours are counted within 1.32 times the cation's usual distance to its three nearest anions, and their means are over the cations. The mean bond length averages each kind of bond's median. The formation energy is from the elements' crystals and molecules, whose runs had their own cutoff and k-meshes, with no correction. The electrons' responses are plain r²SCAN's. The spectrum is of independent electrons on a finer mesh, with the empty bands raised by HSE06's shift. Tauc's line is fitted where α is 30,000 to 200,000 per cm, and no gap is given where it ends well below the cells' lowest transitions. The index is at 633 nm, from ε∞ in a finite field, with that spectrum's dispersion.", "check_against_measurements": {"summary": "Against measurements on dense films and bulk glasses of oxides and oxynitrides, this method's mean error, and its root-mean-square error in a change, were: density 1% low and 5% (45 cases); Young's modulus 18% low and 21% (29 cases); index 1% high and 3% (34 cases); dielectric constant κ 3% low and 37% (76 cases); Tauc gap 13% low and 23% (31 cases, and 1 with no value). Over amorphous materials of all sorts, they were 1% high and 2% for 50 bond lengths, and 1% high and 13% for 53 coordination numbers. No formation energy or thermal conductivity was compared.", "properties": {"density": {"bar": "met", "least_change_taken_as_resolved": "12%"}, "Young's modulus": {"bar": "missed, with an error in a change of 21% (23% among films), against a bar of 11% and 64% for predicting no change", "least_change_taken_as_resolved": "26%"}, "refractive index": {"bar": "missed, with an error in a change of 4.1% among films, against a bar of 3.5% and 19% for predicting no change", "least_change_taken_as_resolved": "7%"}, "dielectric constant κ": {"bar": "missed, with an error in a change of 37% (45% among films), against a bar of 15% and 90% for predicting no change", "least_change_taken_as_resolved": "57%"}, "Tauc gap": {"bar": "missed, with an error in a change of 23%, against a bar of 9% and 39% for predicting no change", "least_change_taken_as_resolved": "26%"}, "mean bond length": {"bar": "missed, with an error in a change of 2.7% among films, against a bar of 2% and 22% for predicting no change", "least_change_taken_as_resolved": "4%"}, "mean coordination number": {"bar": "missed, with an error in a change of 13% (15% among films), against a bar of 10% and 69% for predicting no change", "least_change_taken_as_resolved": "17%"}}}, "atoms_in_the_cell": {"Al": 15, "Hf": 3, "O": 60, "Y": 21}, "density_g_per_cm3": 4.892, "youngs_modulus_gpa": 119.558, "mean_coordination": 5.538, "mean_bond_length_angstrom": 2.127, "formation_energy_ev_per_atom": -3.609, "static_dielectric_constant": 14.118, "refractive_index": 1.886, "tauc_gap_ev": 5.577, "bulk_modulus_gpa": 92.764, "shear_modulus_gpa": 46.514, "electronic_dielectric_constant": 3.475, "hse06_gap_between_levels_at_gamma_ev": 5.368, "failures": [], "structure_from_the_learned_potential": {"cubic_cell_side_angstrom": 10.866, "positions_angstrom": {"Al": [[9.126, 6.462, 7.408], [3.346, 9.617, 7.97], [0.535, 3.598, 3.552], [9.145, 3.969, 9.031], [6.381, 2.655, 5.286], [8.499, 0.197, 2.456], [0.189, 8.05, 9.296], [0.881, 2.874, 10.027], [9.306, 4.155, 1.0], [8.523, 9.22, 8.661], [6.931, 2.851, 2.23], [5.849, 5.38, 4.094], [8.734, 1.658, 10.712], [4.76, 8.389, 5.235], [3.997, 1.714, 6.598]], "Hf": [[5.918, 10.011, 0.229], [7.206, 8.03, 2.841], [3.641, 2.863, 2.682]], "O": [[7.563, 2.355, 6.557], [4.283, 9.637, 9.48], [1.846, 5.369, 7.188], [4.394, 8.578, 6.957], [6.164, 9.013, 4.346], [10.162, 2.648, 0.353], [5.916, 0.893, 10.254], [1.811, 8.823, 8.527], [8.938, 0.381, 9.483], [8.991, 8.6, 3.55], [6.983, 9.05, 9.711], [5.42, 1.927, 2.337], [9.38, 5.084, 10.376], [2.235, 6.866, 5.086], [2.278, 2.927, 8.728], [2.964, 1.102, 3.356], [0.963, 7.505, 10.828], [4.816, 6.706, 4.683], [7.079, 10.056, 1.987], [9.698, 7.083, 5.842], [2.793, 2.416, 1.014], [4.635, 5.609, 7.617], [1.549, 9.592, 1.78], [7.864, 10.153, 7.22], [9.566, 8.591, 10.156], [4.327, 9.898, 1.408], [5.044, 4.55, 2.718], [3.575, 9.544, 4.537], [3.187, 6.922, 1.745], [7.594, 4.225, 1.393], [10.645, 6.662, 8.306], [2.817, 2.806, 5.852], [5.589, 4.213, 5.415], [7.333, 6.222, 3.817], [0.332, 1.86, 3.558], [7.47, 2.91, 3.919], [3.925, 6.891, 10.02], [1.375, 4.47, 10.597], [10.583, 4.088, 5.04], [5.041, 2.192, 7.93], [0.67, 9.383, 5.142], [8.48, 4.85, 7.674], [6.238, 7.61, 1.096], [7.977, 1.599, 1.462], [7.881, 2.801, 9.514], [5.177, 1.359, 5.291], [8.799, 7.003, 1.702], [10.532, 2.942, 8.647], [10.394, 4.501, 2.363], [8.679, 0.338, 4.191], [7.942, 7.534, 8.081], [0.065, 1.26, 6.408], [3.001, 0.274, 7.098], [6.443, 5.848, 9.747], [10.234, 9.262, 7.843], [4.574, 3.995, 10.128], [9.943, 10.755, 1.554], [2.142, 4.218, 3.217], [1.216, 1.054, 10.212], [0.444, 7.106, 2.844]], "Y": [[8.103, 6.912, 10.554], [6.163, 4.228, 8.318], [1.721, 0.392, 5.065], [2.884, 5.163, 9.099], [0.061, 0.396, 8.451], [7.044, 0.992, 8.224], [5.103, 5.737, 0.72], [1.09, 0.835, 1.607], [0.975, 3.424, 6.914], [9.575, 6.199, 3.788], [0.959, 7.566, 6.569], [5.541, 7.555, 8.592], [10.371, 8.622, 1.487], [3.473, 5.217, 5.73], [3.906, 1.962, 9.968], [2.918, 8.583, 0.168], [5.014, 10.808, 3.394], [1.388, 5.715, 1.434], [2.284, 8.164, 3.416], [9.272, 2.171, 5.109], [9.246, 9.476, 5.538]]}}, "structure_relaxed_by_dft": {"cubic_cell_side_angstrom": 10.854, "positions_angstrom": {"Al": [[9.12, 6.448, 7.394], [3.34, 9.615, 7.972], [0.522, 3.593, 3.55], [9.143, 3.952, 9.026], [6.367, 2.654, 5.288], [8.484, 0.207, 2.455], [0.18, 8.043, 9.275], [0.896, 2.86, 10.022], [9.284, 4.127, 1.005], [8.52, 9.231, 8.661], [6.913, 2.862, 2.231], [5.845, 5.385, 4.1], [8.739, 1.619, 10.715], [4.76, 8.395, 5.238], [3.984, 1.71, 6.603]], "Hf": [[5.893, 9.975, 0.227], [7.204, 8.035, 2.828], [3.622, 2.869, 2.679]], "O": [[7.538, 2.362, 6.573], [4.264, 9.67, 9.488], [1.849, 5.365, 7.175], [4.383, 8.577, 6.958], [6.162, 9.013, 4.34], [10.165, 2.628, 0.357], [5.928, 0.891, 10.274], [1.817, 8.809, 8.528], [8.938, 0.356, 9.47], [8.989, 8.602, 3.531], [6.972, 9.059, 9.679], [5.403, 1.937, 2.323], [9.378, 5.061, 10.375], [2.228, 6.854, 5.064], [2.286, 2.913, 8.718], [2.955, 1.106, 3.34], [0.951, 7.495, 10.809], [4.812, 6.715, 4.679], [7.069, 10.056, 1.976], [9.69, 7.074, 5.83], [2.77, 2.433, 1.004], [4.639, 5.595, 7.601], [1.543, 9.585, 1.777], [7.881, 10.16, 7.203], [9.551, 8.582, 10.148], [4.312, 9.855, 1.437], [5.025, 4.554, 2.734], [3.57, 9.542, 4.543], [3.183, 6.892, 1.72], [7.569, 4.241, 1.394], [10.635, 6.643, 8.296], [2.812, 2.804, 5.844], [5.584, 4.215, 5.42], [7.322, 6.235, 3.823], [0.321, 1.855, 3.554], [7.453, 2.909, 3.921], [3.938, 6.891, 9.994], [1.375, 4.468, 10.566], [10.563, 4.086, 5.038], [5.03, 2.177, 7.936], [0.665, 9.377, 5.15], [8.474, 4.838, 7.674], [6.234, 7.62, 1.076], [7.979, 1.623, 1.479], [7.89, 2.78, 9.522], [5.159, 1.362, 5.29], [8.787, 6.998, 1.702], [10.531, 2.928, 8.643], [10.377, 4.491, 2.355], [8.666, 0.337, 4.189], [7.943, 7.534, 8.062], [0.069, 1.267, 6.398], [2.983, 0.275, 7.096], [6.446, 5.835, 9.724], [10.237, 9.24, 7.849], [4.582, 3.992, 10.126], [9.914, 10.754, 1.526], [2.131, 4.215, 3.223], [1.22, 1.032, 10.199], [0.451, 7.103, 2.84]], "Y": [[8.109, 6.891, 10.538], [6.165, 4.206, 8.309], [1.719, 0.395, 5.053], [2.893, 5.155, 9.082], [0.082, 0.392, 8.427], [7.03, 0.979, 8.231], [5.108, 5.728, 0.717], [1.079, 0.842, 1.606], [0.969, 3.423, 6.906], [9.563, 6.192, 3.777], [0.964, 7.556, 6.554], [5.551, 7.522, 8.561], [10.362, 8.619, 1.487], [3.458, 5.206, 5.701], [3.915, 1.951, 9.974], [2.903, 8.569, 0.153], [5.005, 10.803, 3.383], [1.367, 5.708, 1.417], [2.312, 8.148, 3.387], [9.255, 2.168, 5.116], [9.234, 9.456, 5.531]]}}, "run_times": ["melt and quench on the learned potential PET-MAD-S 1.6 (with VASP's single points, to correct its pressure), 6 runs (99 to 101 atoms): 6,534 to 8,631 s each on 4 vCPUs (AMD EPYC).", "r²SCAN+rVV10 relaxation in VASP, 6 runs (99 to 101 atoms): 526 to 882 s each on 16 vCPUs (AMD EPYC).", "r²SCAN response to a field in VASP, 4 runs (99 to 101 atoms): 889 to 2,184 s each on 16 vCPUs (AMD EPYC, Intel Xeon).", "r²SCAN+rVV10 force constants in VASP, 4 runs (99 to 101 atoms): 491 to 689 s each on 16 vCPUs (AMD EPYC, Intel Xeon).", "r²SCAN+rVV10 elastic constants in VASP, 6 runs (99 to 101 atoms): 767 to 2,277 s each on 16 vCPUs (AMD EPYC, Intel Xeon).", "HSE06 levels in VASP, 4 runs (99 to 101 atoms): 260 to 419 s each on 16 vCPUs (AMD EPYC, Intel Xeon).", "r²SCAN optical spectrum in VASP, 4 runs (99 to 101 atoms): 702 to 1,062 s each on 16 vCPUs (AMD EPYC, Intel Xeon)."]}